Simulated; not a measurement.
{"formula": "Ba3Ca2Si2N6", "space_group": "C2/c", "property": "pair of antisites", "of": {"defect": "Ba and Ca on each other's sites", "charge": 0}, "method": {"name": "r²SCAN supercell, relaxed in a fixed cell", "program": "dft", "known_error": "It wasn't checked against measurement; in our tests larger cells changed it by up to 0.52 eV, and may change it by more where the two atoms aren't neighbours or leave their sites."}, "notes": ["Two nearby atoms of unlike elements, from among Ba, Ca and Si, were exchanged in a supercell of 78 atoms that repeats every 10.1 Å, and all atoms were relaxed in the fixed cell.", "Only the neutral defect was calculated, though in a crystal with a gap a charged one may cost less.", "An element's sites are numbered in the order in which the structure lists them.", "The remaining notes are on the crystal's structure and ground state.", "The gap in r²SCAN is typically 20 to 30% too narrow, by our tests."], "structure": {"cell": {"a": 10.06, "b": 6.833, "c": 13.288, "beta": 101.51}, "sites": [["Ba", "4e", 0, 0.0964, 0.25], ["Ba", "8f", 0.0599, 0.2373, 0.9923], ["Ca", "8f", 0.152, 0.4406, 0.7174], ["Si", "8f", 0.221, 0.3511, 0.4205], ["N", "8f", 0.0637, 0.4535, 0.3707], ["N", "8f", 0.1671, 0.1036, 0.6613], ["N", "8f", 0.2126, 0.0908, 0.4461]], "relaxed_in": "r²SCAN", "starting_structure": "a calculated one from the Materials Project"}, "values": {"energy_to_exchange_two_nearby_atoms_eV": 0.99}, "ground_state": {"method": "r²SCAN", "program": "dft", "energy_above_hull_meV_per_atom": 0, "magnetic_order": "none"}, "notes_on_the_results": {"notes": ["The cheapest pair is Ba1–Ca (3.58 Å), whose exchange takes 0.99 eV.", "The mean distance to the atoms that were nearest to each site goes from 2.77 to 2.60 Å with Ca on Ba1's site (4 N, which end at 2.43 to 2.82 Å) and from 2.43 to 2.64 Å with Ba on Ca's site (4 N, which end at 2.53 to 2.72 Å).", "The crystal's gap in r²SCAN is 1.98 eV, and the swap leaves no level deep in it, and no free electrons or holes.", "One Ca lies 7.6 Å away, about as far as the supercell reaches, yet its bond to one N, which is 6.5 Å from the defect, goes from 2.79 to 2.90 Å. So the distortion may be that of the defect and its copies together, and a lone one's may differ. A learned potential (PET-OMat) gave DFT its first guesses, and found no other low minimum by pushing the atoms around this pair, leaving aside any in which it goes back. Also relaxed: Ba1–Ca (3.45 Å), 0.06 eV higher; Ba2–Ca (3.68 Å), 0.22 eV higher; Ba2–Ca (3.44 Å), 0.23 eV higher. Further pairs were relaxed only with that potential, which puts Ca–Si (3.01 Å), Ca–Si (3.15 Å), Ba2–Si (3.47 Å) and 4 more higher, though it can misrank them."]}, "run_times": {"this_property": ["The learned potential PET-OMat, relaxations of a supercell with an antisite pair (78 atoms, 11 defect positions): 92 s on 16 vCPUs (AMD EPYC).", "r²SCAN relaxation in a fixed cell, 5 runs (78 atoms, 5 k-points): from 22 s (5 steps) to 29 s (6 steps) on 16 vCPUs (AMD EPYC), summing to 2.1 min.", "r²SCAN single point, 10 runs (78 atoms): from 28 s to 35 s (both of those: 5 k-points, spin-polarised) on 16 vCPUs (AMD EPYC), summing to 5.3 min.", "r²SCAN single point, 2 runs (26 atoms): 12 s (15 k-points) and 20 s (36 k-points) on 4 vCPUs (AMD EPYC).", "Together these used 2.4 vCPU-hours.", "Its runs, timed or not, include those on the perfect crystal."]}}